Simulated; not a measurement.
{"formula": "Ti6Ir5Pd", "space_group": "C2/m", "property": "magnetic moments under pressure", "method": {"name": "r²SCAN, from cells of slightly less and more volume with the shape and atoms relaxed, at 0 K", "program": "dft", "known_error": "In our tests of r²SCAN on three strongly magnetic metals, the net moment's fall with pressure was within 12% of the measured one in two of them, but three times too small in YFe₂, and in 29 crystals whose d ln m/d ln V was 1 or more, another meta-GGA found no magnetic order in half, and typically differed by a factor of two in the rest."}, "notes": ["The values leave out spin–orbit coupling.", "The remaining notes are on the crystal's structure and ground state.", "r²SCAN can give a metal moments that are too large, or that the real one lacks, and can choose the wrong order."], "structure": {"cell": {"a": 13.536, "b": 5.913, "c": 4.538, "beta": 99.25}, "sites": [["Ti", "4g", 0, 0.2447, 0], ["Ti", "8j", 0.1637, 0.247, 0.6995], ["Ir", "2c", 0, 0, 0.5], ["Ir", "4i", 0.1741, 0, 0.2077], ["Ir", "4i", 0.3291, 0, 0.799], ["Pd", "2d", 0, 0.5, 0.5]], "relaxed_in": "r²SCAN", "starting_structure": "a calculated one from the Alexandria database"}, "values": {"log_moment_slope_with_log_volume": 0.63, "hydrostatic_bulk_modulus_GPa": 227}, "ground_state": {"method": "r²SCAN", "program": "dft", "energy_above_hull_meV_per_atom": 18, "magnetic_order": "antiferromagnetic"}, "notes_on_the_results": {"notes": ["With 2% less and more volume (steps of 0.02 in ln V), and the shape and atoms relaxed, in the same magnetic order, the pressure changes by +4.74 and −4.33 GPa, which is a bulk modulus of 227 GPa. Each 1% of volume changes a by 0.32%, b by 0.37% and c by 0.31%, and the angles too.", "The integral of the spin density's size, which is 0.19 μB per atom, changes by −1.23% when squeezed and by +1.30% when stretched, so d ln m/d ln V is 0.63."]}, "run_times": {"this_property": ["r²SCAN relaxation in a fixed cell, 9 runs (24 atoms, 288 k-points, spin-polarised): from 2.1 min (1 step) to 5.8 min (4 steps) on 16 vCPUs, summing to 36 min."]}}